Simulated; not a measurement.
{"formula": "La3TaO7", "space_group": "Cmmm", "property": "Seebeck coefficient against doping and temperature", "of": {"carriers": "holes"}, "method": {"name": "Boltzmann equation at a constant relaxation time, on r²SCAN's bands with spin–orbit coupling", "program": "The DFT code and BoltzTraP2 26.3.1", "known_error": "In our only tests with gaps over 1 eV in r²SCAN, on three oxides and TiCoSb, whose gaps reach 2.2 eV, it fell short of all 14 measured coefficients, typically by a third."}, "notes": ["BoltzTraP2 interpolated the bands from 180 k-points that symmetry leaves distinct, and misses further points near the edges by about 1 meV.", "Each mass is that of one parabolic band with as many holes and the same conductivity or Seebeck coefficient.", "The values without an axis are for grains of all orientations side by side.", "While one sign of carrier conducts, the coefficient depends on how the relaxation time changes with energy, and not on its length. The second set of values has scattering in proportion to the density of states, which in doped crystals missed measurements by more, nearly always falling short, and sometimes had the wrong sign.", "Doping only moves the Fermi level in the static crystal's bands, which is crude at 10²¹ per cm³. Phonon drag and polarons are left out, and whether the crystal can be so doped or so heated isn't calculated.", "The remaining notes are on the crystal's structure and ground state.", "In a wide-gap oxide of Ti, V, Nb, Ta, Mo or W, the gap in r²SCAN is typically 0 to 15% below the measured edge of absorption, by our tests.", "With spin–orbit coupling a gap in r²SCAN is usually too narrow, so it needn't be nearer the real one than the gap without."], "caution": "Some of these results are doubtful; see the notes after them.", "structure": {"cell": {"a": 7.689, "b": 11.12, "c": 3.957}, "sites": [["La", "2a", 0, 0, 0], ["La", "4f", 0.25, 0.25, 0.5], ["Ta", "2b", 0.5, 0, 0], ["O", "2c", 0.5, 0, 0.5], ["O", "4j", 0, 0.1301, 0.5], ["O", "8p", 0.1905, 0.377, 0]], "relaxed_in": "r²SCAN", "starting_structure": "a calculated one from the Alexandria database"}, "values": {"net_doping_per_cm3": [1e+18, 1e+19, 1e+20, 1e+21], "seebeck_coefficient_microvolt_per_K": {"300 K": [714, 516, 319, 137], "600 K": [794, 596, 398, 204], "900 K": [837, 639, 441, 245]}, "seebeck_coefficient_with_scattering_by_density_of_states_microvolt_per_K": {"300 K": [641, 444, 253, 83], "600 K": [736, 538, 340, 150], "900 K": [788, 590, 392, 198]}, "seebeck_coefficient_by_axis_microvolt_per_K": {"a": {"300 K": [722, 524, 328, 149], "600 K": [805, 607, 409, 215], "900 K": [845, 646, 448, 251]}, "b": {"300 K": [736, 538, 342, 161], "600 K": [814, 616, 418, 222], "900 K": [850, 651, 453, 255]}, "c": {"300 K": [703, 505, 308, 122], "600 K": [780, 582, 384, 190], "900 K": [827, 628, 430, 235]}}, "conductivity_over_relaxation_time_1e18_per_ohm_m_s": {"300 K": [0.014, 0.14, 1.4, 13], "600 K": [0.01, 0.1, 1.0, 9.4], "900 K": [0.0076, 0.076, 0.76, 7.1]}, "conductivity_over_relaxation_time_by_axis_1e18_per_ohm_m_s": {"a": {"300 K": [0.011, 0.11, 1.1, 11], "600 K": [0.0089, 0.089, 0.89, 8.4], "900 K": [0.0069, 0.069, 0.69, 6.5]}, "b": {"300 K": [0.0074, 0.074, 0.74, 7.5], "600 K": [0.0065, 0.065, 0.64, 6.2], "900 K": [0.0052, 0.052, 0.51, 4.9]}, "c": {"300 K": [0.024, 0.24, 2.4, 20], "600 K": [0.016, 0.16, 1.5, 14], "900 K": [0.011, 0.11, 1.1, 9.9]}}, "fermi_level_below_the_valence_band_top_eV": {"300 K": [-0.14, -0.08, -0.02, 0.06], "600 K": [-0.36, -0.24, -0.12, 0.01], "900 K": [-0.6, -0.42, -0.24, -0.05]}, "conductivity_mass_in_electron_masses": {"300 K": [2.0, 2.0, 2.0, 2.2], "600 K": [2.7, 2.7, 2.8, 3.0], "900 K": [3.7, 3.7, 3.7, 4.0]}, "seebeck_mass_in_electron_masses": {"300 K": [5.5, 5.5, 5.5, 5.4], "600 K": [5.1, 5.1, 5.1, 5.0], "900 K": [4.8, 4.8, 4.8, 4.7]}, "highest_power_factor_over_relaxation_time_1e10_W_per_m_K2_s": {"300 K": 24, "600 K": 39, "900 K": 43}, "doping_at_that_power_factor_per_cm3": {"300 K": 7e+20, "600 K": 1e+21, "900 K": 1e+21}, "seebeck_coefficient_at_that_power_factor_microvolt_per_K": {"300 K": 159, "600 K": 204, "900 K": 245}, "gap_of_these_bands_eV": 3.99}, "ground_state": {"method": "r²SCAN", "program": "dft", "energy_above_hull_meV_per_atom": 25, "magnetic_order": "none"}, "notes_on_the_results": {"notes": ["The bands have a gap of 3.99 eV, against a gap of 4.09 eV without spin–orbit coupling. r²SCAN puts empty f bands too low and filled ones too high, so these results would be unreliable if the narrow f bands of La lay near a band edge, which this calculation doesn't tell.", "Within 0.3 eV of their top, the valence bands have maxima at the zone-boundary point k = (0, 0, 0.5) (one valley), at the zone-boundary point k = (0, 1, 0) (one valley, 0.01 eV lower), at the zone-boundary point k = (0, 0, 0.5) (one valley, 0.05 eV lower), at a point near k = (0.37, 0, 0) (2 valleys, 0.13 eV lower) and further off at other points. Here k is in the reciprocal axes of the conventional cell. Valleys with a barrier of under 15 meV between them count as one.", "The highest power factor is sought among the dopings of 10¹⁷ to 10²¹ per cm³ that give the coefficient the carriers' own sign, and leave the Fermi level within 0.5 eV of the gap. At 600 and 900 K it is still rising at one of those limits.", "The remaining notes are on the crystal's structure and ground state.", "The crystal lies 25 meV per atom above another structure of this formula, one from the Materials Project in space group Cmcm."]}, "run_times": {"this_property": ["r²SCAN+SOC single point with band energies, 3 runs (11 atoms, 54 k-points): from 7 s (bands at 48 k-points) to 26 s (bands at 157 k-points) on 16 vCPUs (AMD EPYC), summing to 42 s.", "BoltzTraP2, band interpolation and Boltzmann transport (11 atoms, 14 bands, 180 irreducible k-points): 7 s on 4 vCPUs (AMD EPYC).", "BoltzTraP2, band interpolation and search for valleys (11 atoms, 14 bands, 180 irreducible k-points): 3 s on 4 vCPUs (AMD EPYC).", "Together these used 12 vCPU-minutes."]}}